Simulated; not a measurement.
{"formula": "Pd12PtCu6", "space_group": "R-3", "property": "orbital make-up of the electronic states", "method": {"name": "r²SCAN, with Löwdin's projections of the states", "program": "our DFT code", "known_error": "In our tests on 61 crystals, our DFT code and VASP agreed within 0.05 eV on a centre and 1 point on a share nine times in ten, but another choice of orbitals often changes a share by 10 to 60% of itself, and typically moves a centre by 0.1 eV, or by 0.3 for an early metal's d and 0.7 for a metal's p."}, "notes": ["Our DFT code projects the states on free atoms' orbitals, made orthogonal by Löwdin's method, and our own script averages over energy, so counts and shares are approximate.", "A shell's centre is the mean energy of the middle 80% of its filled states, over all its element's atoms, and its marks are the means around their 10% and 90% points. Its count includes its share of the bonds, so a formally empty shell has one too.", "Energies are from the Fermi level, and states are counted down to −12 eV. A shell may have gaps between its marks, so its centre is a mean and needn't be a level. Weight in a distant band can pull a mark far out, and the centre too.", "Densities of states are of both spins, and are converged to about 5%, except beside narrow peaks and in dips. Those at the Fermi level are averaged over about 0.1 eV, so beside a steep edge they take in its tail.", "The rest of the states lies in shells that aren't named, such as most elements' outer s, or in no orbital, as between the atoms. Most metals' empty p shells aren't projected on, so their neighbours' counts and shares take in part of that weight.", "These states are calculated without spin–orbit coupling, which would split Pt 5d."], "values": {"filled_shells": {"Pd 4d": {"electrons_per_atom": 9.3, "centre_eV": -2.61, "lower_mark_eV": -4.7, "upper_mark_eV": -0.5}, "Pt 5d": {"electrons_per_atom": 9.0, "centre_eV": -2.98, "lower_mark_eV": -5.1, "upper_mark_eV": -0.4}, "Cu 3d": {"electrons_per_atom": 9.8, "centre_eV": -2.02, "lower_mark_eV": -3.6, "upper_mark_eV": -0.7}}, "states_at_the_fermi_level_per_eV_per_atom": 1.17, "mean_states_per_eV_per_atom_in_ranges_from_the_fermi_level": {"−1.5 to 0 eV": 1.93, "−0.3 to 0 eV": 1.46, "0 to 0.3 eV": 0.62, "0 to 1.5 eV": 0.35}, "shares_at_the_fermi_level_percent": {"Pd 4d": 75, "Cu 3d": 10, "Pt 5d": 8, "the rest": 7}, "states_at_the_fermi_level_per_eV_per_atom_of_its_element": {"Pd 4d": 1.38, "Pt 5d": 1.75, "Cu 3d": 0.37}}, "structure": {"cell": {"a": 11.773, "c": 6.628}, "sites": [["Pd", "18f", 0.0142, 0.1424, 0.6637], ["Pd", "18f", 0.0662, 0.5608, 0.6712], ["Pt", "3a", 0, 0, 0], ["Cu", "18f", 0.0342, 0.2809, 0.3308]], "relaxed_in": "r²SCAN", "starting_structure": "a calculated one from the Alexandria database"}, "ground_state": {"method": "r²SCAN", "program": "our DFT code", "energy_above_hull_meV_per_atom": 19, "magnetic_order": "none"}, "notes_on_the_results": {"notes": ["Within 1.5 eV of the Fermi level the density of states, per eV and atom and averaged over about 0.1 eV, is highest (2.50) at the lower end of that range. Within 1.5 eV of the Fermi level it is lowest (0.20) at the upper end of that range."]}, "run_times": {"this_property": ["Our DFT code, r²SCAN single point with density of states (19 atoms, 7×7×7 k-mesh, 12×12×12 k-mesh for the density of states): 71 s on 16 vCPUs (AMD EPYC)."]}}